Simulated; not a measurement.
{"formula": "Y2AlSi2", "space_group": "P4/mbm", "property": "electric field gradients and quadrupole couplings", "method": {"name": "r²SCAN", "program": "dft", "known_error": "In our tests on 74 crystals, 83 quadrupole couplings of various elements lay typically 10% from the measured ones, and within 25% four times in five, though small ones can be far off."}, "notes": ["The gradients are for atoms at rest. Vzz is the tensor's principal value of largest size. A coupling is the size of eQVzz/h, for the isotope's tabulated quadrupole moment Q (Stone, IAEA, INDC(NDS)-0833, 2021)."], "caution": "Some of these results are doubtful; see the notes after them.", "structure": {"cell": {"a": 6.855, "c": 4.31}, "sites": [["Y", "4g", 0.1782, 0.6782, 0], ["Al", "2b", 0, 0, 0.5], ["Si", "4h", 0.377, 0.877, 0.5]], "relaxed_in": "r²SCAN", "starting_structure": "a calculated one from the Alexandria database"}, "values": {"sites": {"Y": {"Vzz_1e21_V_per_m2": 4.04, "asymmetry": 0.72}, "Al": {"Vzz_1e21_V_per_m2": -1.1, "asymmetry": 0.0, "Vzz_axis": "along c", "isotope": "27Al", "quadrupole_coupling_size_MHz": 3.91, "highest_NQR_line_MHz": 1.17}, "Si": {"Vzz_1e21_V_per_m2": -3.35, "asymmetry": 0.1}}}, "ground_state": {"method": "r²SCAN", "program": "dft", "energy_above_hull_meV_per_atom": 9, "magnetic_order": "none"}, "notes_on_the_results": {"notes": ["By Löwdin's projections, Al's p orbital along the axis of Vzz holds 0.87 electrons, and the two across it 0.67 each on average. These counts move charge from anions to cations, so they compare only between sites with like neighbours, and to about 0.03 electron. In our tests an imbalance of under 0.2 electron followed the gradient poorly.", "At Y and Si, a coarser mesh of k-points may change the gradient by up to a quarter, or by 0.04 × 10²¹ V/m² where it is small.", "The remaining notes are on the crystal's structure and ground state.", "The crystal lies 9 meV per atom above another structure of this formula, a measured one (COD 1526746) in space group Immm."]}, "run_times": {"this_property": ["r²SCAN single point with electric field gradients (10 atoms, 1,944 k-points): 9 s on 16 vCPUs (AMD EPYC).", "r²SCAN single point with electric field gradients (10 atoms, 900 k-points): 13 s on 4 vCPUs (AMD EPYC).", "r²SCAN single point (10 atoms, 400 k-points): 17 s on 4 vCPUs (AMD EPYC).", "Together these used 4.4 vCPU-minutes."]}}